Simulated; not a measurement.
{"formula": "GdVO3", "space_group": "P-1", "property": "electronic permittivity and Born charges", "method": {"name": "HSE06 perturbation theory, with the ions held, on the structure from r²SCAN+U (U = 1 eV on V), in its magnetic order", "program": "dft", "known_error": "In our tests of HSE06 on 15 magnetic insulators, beside four in which it gave no value or didn't finish, the electronic permittivity was typically 6% from the measured one, and no crystal's mean error was much over 10%, except in two compounds of Eu, whose values were 20 and 51% too high."}, "notes": ["The indices and the reflectance, at normal incidence, hold well below the gap and above the vibrations, and the polarisability is by Clausius and Mossotti's relation. A single permittivity is a mean over directions, and the single index and the reflectance follow from the mean electronic permittivity. The principal indices are listed lowest first, and the birefringence is their spread.", "Tensors have x along a and y in the plane of a and b, and a Born tensor is that of the atom at its site's listed position, with a row for each direction of the field. An element's sites are numbered in the structure's order.", "The structure's stability wasn't tested in HSE06.", "The remaining notes are on the crystal's structure and ground state.", "In our tests on oxides, the gap in r²SCAN with a U missed measured ones by 0.5 eV on average, and was about as often too wide as too narrow.", "r²SCAN+U can choose the wrong magnetic order, or give one to a crystal that really has none.", "With a U, an order of the d orbitals can distort a crystal far more than it really does."], "caution": "Some of these results are doubtful; see the notes after them.", "values": {"electronic_permittivity": 4.45, "refractive_index": 2.11, "principal_refractive_indices": [2.044, 2.13, 2.155], "birefringence": 0.111, "reflectance_below_the_gap": 0.127, "electronic_polarisability_Å3_per_formula_unit": 8.02, "electronic_permittivity_tensor": [[4.54, -0.07, -0.07], [-0.07, 4.56, -0.15], [-0.07, -0.15, 4.26]], "born_charges_e": [{"site": "Gd", "mean": 4.11, "tensor": [[4.2, 0.07, -0.04], [-0.17, 4.1, -0.07], [0, 0.02, 4.03]]}, {"site": "V", "mean": 3.47, "tensor": [[3.69, -0.36, -0.16], [-0.07, 3.81, -0.42], [-0.22, -0.49, 2.92]]}, {"site": "O1", "mean": -2.51, "tensor": [[-2.59, -0.08, 0.81], [-0.03, -2.66, -0.26], [0.83, -0.33, -2.29]]}, {"site": "O2", "mean": -2.47, "tensor": [[-2.45, 0.22, -0.55], [0.2, -2.61, -0.14], [-0.67, -0.05, -2.35]]}, {"site": "O3", "mean": -2.61, "tensor": [[-2.85, 0.15, -0.05], [0.08, -2.65, 0.89], [0.06, 0.85, -2.32]]}]}, "structure": {"cell": {"a": 5.391, "b": 5.445, "c": 5.753, "alpha": 117.46, "beta": 90.48, "gamma": 118.72}, "sites": [["Gd", "2i", 0.135, 0.2639, 0.3966], ["V", "2i", 0.338, 0.6882, 0.0302], ["O", "2i", 0.0626, 0.7679, 0.2317], ["O", "2i", 0.2886, 0.814, 0.768], ["O", "2i", 0.466, 0.5248, 0.2322]], "relaxed_in": "r²SCAN+U (U = 1 eV on V)", "starting_structure": "a calculated one from the Open Quantum Materials Database"}, "ground_state": {"method": "r²SCAN+U", "program": "dft", "energy_above_hull_meV_per_atom": 163, "magnetic_order": "ferrimagnetic", "kind_of_order_is_decided_in_this_method": false}, "notes_on_the_results": {"notes": ["Where the gap without exact exchange is narrow or closed, as it is here, HSE06's electronic permittivity can be far off.", "The remaining notes are on the crystal's structure and ground state.", "The crystal's relaxation began in space group R-3 with 10 atoms in the primitive cell, and didn't keep that symmetry.", "The crystal lies 163 meV per atom above another structure of this formula, one from the Materials Project in space group Pnma.", "The magnetic order is undecided, since the lowest states are too close to rank with confidence.", "The gap depends on the order: in r²SCAN+U and on the same k-points, another state, with opposed spins and no net moment, has a gap that is 0.20 eV wider."]}, "run_times": {"this_property": ["HSE06 single point (10 atoms, 4×4×4 k-mesh, spin-polarised): 3.4 min on 16 vCPUs (AMD EPYC).", "HSE06 DFPT permittivity and Born charges with their ground state (10 atoms, 4×4×4 k-mesh, spin-polarised): 14 min on 32 vCPUs (AMD EPYC).", "Together these used 8.3 vCPU-hours."]}}